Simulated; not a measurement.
{"formula": "Sr2Ir3Ga9", "space_group": "C2/c", "property": "Bader charges", "method": {"name": "r²SCAN, with Bader's analysis of the density", "program": "our DFT code", "known_error": "In our tests on over 100 crystals, our DFT code's and VASP's mean charges of an element differed by 0.01 e in the median, and by about 0.3 e at most, in perchlorates, where our DFT code's match a calculation with all the electrons."}, "notes": ["Sites are numbered by element in the order of the structure's list, and are given only where an element's atoms differ by 0.05 e or more.", "A Bader charge is not an oxidation state: in a salt it's usually smaller, and in an alloy it also counts how the atoms share the space.", "Our own script averages the atoms' charges, and gives any maximum of the density on a bond between two like atoms of a non-metal or metalloid to those atoms.", "Electrons between the atoms, as in an electride, count as an atom's unless the density has a maximum there.", "The values leave out spin–orbit coupling."], "values": {"mean_charges_e": {"Sr": 1.3, "Ir": -1.44, "Ga": 0.19}, "charges_of_unlike_sites_e": {"Ga1": 0.04, "Ga2": 0.24, "Ga3": 0.3, "Ga4": 0.04, "Ga5": 0.25}, "mean_basin_volumes_Å3": {"Sr": 16.9, "Ir": 23.5, "Ga": 15.7}}, "structure": {"cell": {"a": 13.151, "b": 7.553, "c": 10.83, "beta": 114.01}, "sites": [["Sr", "8f", 0.1676, 0.0838, 0.2493], ["Ir", "4c", 0.25, 0.25, 0], ["Ir", "8f", 0.0854, 0.2439, 0.5003], ["Ga", "4e", 0, 0.3781, 0.25], ["Ga", "8f", 0.0604, 0.0895, 0.9302], ["Ga", "8f", 0.0999, 0.4184, 0.0573], ["Ga", "8f", 0.1012, 0.3157, 0.749], ["Ga", "8f", 0.2242, 0.4196, 0.433]], "relaxed_in": "r²SCAN", "starting_structure": "a calculated one from the Alexandria database"}, "ground_state": {"method": "r²SCAN", "program": "our DFT code", "energy_above_hull_meV_per_atom": 0, "magnetic_order": "none"}, "run_times": {"this_property": ["Our DFT code, r²SCAN single point with Bader charges (28 atoms, 192 k-points): 73 s on 16 vCPUs (Intel Xeon)."]}}